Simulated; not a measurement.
{"formula": "Ba4La2Cu6O13", "space_group": "Fmmm", "property": "band gap and magnetic moments under pressure", "method": {"name": "r²SCAN, from cells of slightly less and more volume with the shape and atoms relaxed, at 0 K", "program": "dft", "known_error": "In our tests of r²SCAN on nine mostly stiff crystals without moments, the gap's dE/d ln V was on average 1.0 eV from the measured one and its dE/dP 7 meV per GPa, though a soft crystal's error per GPa can be many times that, and those tests say nothing of a magnet's slopes."}, "notes": ["The remaining notes are on the crystal's structure and ground state.", "r²SCAN binds monovalent Cu in oxides too weakly against divalent Cu and the metal, by about 0.1 eV for each Cu atom in our test against measurement. So it makes Cu₂O unstable against CuO and Cu, though the real one is stable.", "r²SCAN can choose the wrong magnetic order, or give one to a crystal that really has none."], "caution": "Some of these results are doubtful; see the notes after them.", "values": {"gap_slope_with_pressure_meV_per_GPa": 5.7, "gap_slope_with_log_volume_eV": -0.59, "least_direct_gap_slope_with_log_volume_eV": null, "log_moment_slope_with_log_volume": 1.54, "hydrostatic_bulk_modulus_GPa": 104}, "structure": {"cell": {"a": 7.784, "b": 7.907, "c": 23.762}, "sites": [["Ba", "16n", 0.2431, 0, 0.0936], ["La", "8d", 0.25, 0, 0.25], ["Cu", "8h", 0, 0.2375, 0], ["Cu", "16m", 0, 0.2484, 0.3249], ["O", "4a", 0, 0, 0], ["O", "8i", 0, 0, 0.182], ["O", "8i", 0, 0, 0.3156], ["O", "16j", 0.25, 0.25, 0.1834], ["O", "16m", 0, 0.229, 0.4248]], "relaxed_in": "r²SCAN", "starting_structure": "a calculated one from the Materials Project"}, "ground_state": {"method": "r²SCAN", "program": "dft", "energy_above_hull_meV_per_atom": 2, "band_gap_eV": 0.35, "magnetic_order": "antiferromagnetic"}, "notes_on_the_results": {"notes": ["With 1% less and more volume (steps of 0.01 in ln V), and the shape and atoms relaxed, in the same magnetic order, the pressure changes by +1.07 and −1.02 GPa, which is a bulk modulus of 104 GPa. Each 1% of volume changes a by 0.20%, b by 0.26% and c by 0.54%.", "The r²SCAN gap changes by +5 meV when squeezed and by −7 meV when stretched, so dE/d ln V is −0.59 eV and dE/dP is 5.7 meV per GPa.", "The least direct gap is given no slope, since the cell folds the bands of a smaller one.", "The integral of the spin density's size, which is 0.13 μB per atom, changes by −1.58% when squeezed and by +1.50% when stretched, so d ln m/d ln V is 1.54.", "A slope of under 1 eV in the volume is within the method's error, so even its sign is unsure.", "The remaining notes are on the crystal's structure and ground state.", "Without a U, the gap in r²SCAN of a compound with moments on an open d shell can be several times too narrow."]}, "run_times": {"this_property": ["r²SCAN relaxation in a fixed cell, 6 runs (25 atoms, 100 k-points, spin-polarised): from 46 s (1 step) to 1.9 min (5 steps) on 16 vCPUs (AMD EPYC), summing to 7.7 min.", "r²SCAN single point with band energies, 3 runs (25 atoms, 100 k-points, bands at 23 k-points, spin-polarised): 46 to 51 s each on 16 vCPUs (AMD EPYC), summing to 2.5 min.", "Together these used 2.7 vCPU-hours."]}}